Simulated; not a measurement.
{"formula": "Ca2LaPd4Ga2", "space_group": "C2/m", "property": "orbital make-up of the electronic states", "method": {"name": "r²SCAN, with Löwdin's projections of the states", "program": "our DFT code", "known_error": "In our tests on 61 crystals, our DFT code and VASP agreed within 0.05 eV on a centre and 1 point on a share nine times in ten, but another choice of orbitals often changes a share by 10 to 60% of itself, and typically moves a centre by 0.1 eV, or by 0.3 for an early metal's d and 0.7 for a metal's p."}, "notes": ["Our DFT code projects the states on free atoms' orbitals, made orthogonal by Löwdin's method, and our own script averages over energy, so counts and shares are approximate.", "A shell's centre is the mean energy of the middle 80% of its filled states, over all its element's atoms, and its marks are the means around their 10% and 90% points. Its count includes its share of the bonds, so a formally empty shell has one too.", "Energies are from the Fermi level, and states are counted down to −12 eV, or −17 for La 5d, Ga 4s and Ga 4p. A shell may have gaps between its marks, so its centre is a mean and needn't be a level. Weight in a distant band can pull a mark far out, and the centre too.", "Densities of states are of both spins, and are converged to about 5%, except beside narrow peaks and in dips. Those at the Fermi level are averaged over about 0.1 eV, so beside a steep edge they take in its tail.", "The rest of the states lies in shells that aren't named, such as most elements' outer s, or in no orbital, as between the atoms. Most metals' empty p shells aren't projected on, so their neighbours' counts and shares take in part of that weight.", "The empty d shell of Ca is projected on for the shares, and not for the counts.", "The d shells of Ca and La are wide enough to take in part of the neighbours' states, so their weight in the filled states and at the Fermi level can be too high.", "The f shell of La is empty in the free atom, so its count is mixed in from other states, and its weight in the filled states and at the Fermi level depends much on the projection."], "structure": {"cell": {"a": 10.373, "b": 4.3, "c": 8.669, "beta": 99.08}, "sites": [["Ca", "4i", 0.3763, 0, 0.6089], ["La", "2a", 0, 0, 0], ["Pd", "4i", 0.0897, 0, 0.6407], ["Pd", "4i", 0.282, 0, 0.9117], ["Ga", "4i", 0.32, 0, 0.2196]], "relaxed_in": "r²SCAN", "starting_structure": "a calculated one from the Open Quantum Materials Database"}, "values": {"filled_shells": {"La 5d": {"electrons_per_atom": 2.0, "centre_eV": -2.52, "lower_mark_eV": -5.8, "upper_mark_eV": -0.3}, "La 4f": {"electrons_per_atom": 0.2, "centre_eV": -2.12, "lower_mark_eV": -4.4, "upper_mark_eV": -0.2}, "Pd 4d": {"electrons_per_atom": 9.4, "centre_eV": -3.31, "lower_mark_eV": -4.6, "upper_mark_eV": -2.2}, "Ga 4s": {"electrons_per_atom": 1.3, "centre_eV": -6.56, "lower_mark_eV": -7.9, "upper_mark_eV": -1.6}, "Ga 4p": {"electrons_per_atom": 2.4, "centre_eV": -2.62, "lower_mark_eV": -4.8, "upper_mark_eV": -0.3}}, "states_at_the_fermi_level_per_eV_per_atom": 0.49, "mean_states_per_eV_per_atom_in_ranges_from_the_fermi_level": {"−1.5 to 0 eV": 0.41, "−0.3 to 0 eV": 0.5, "0 to 0.3 eV": 0.53, "0 to 1.5 eV": 0.62}, "shares_at_the_fermi_level_percent": {"Ga 4p": 33, "La 5d": 17, "Pd 4d": 15, "Ca 3d": 13, "Ga 4s": 2, "La 4f": 2, "the rest": 18}, "states_at_the_fermi_level_per_eV_per_atom_of_its_element": {"Ca 3d": 0.28, "La 5d": 0.73, "La 4f": 0.097, "Pd 4d": 0.17, "Ga 4s": 0.049, "Ga 4p": 0.72}}, "ground_state": {"method": "r²SCAN", "program": "our DFT code", "energy_above_hull_meV_per_atom": 36, "magnetic_order": "none"}, "notes_on_the_results": {"notes": ["Within 1.5 eV of the Fermi level the density of states, per eV and atom and averaged over about 0.1 eV, is highest (0.73) at +0.50 eV. Within 1.5 eV of the Fermi level it is lowest (0.34) at −1.45 eV."]}, "run_times": {"this_property": ["Our DFT code, r²SCAN single point with density of states, 2 runs (9 atoms, 324 k-points, 2,312-point k-mesh for the density of states): 46 to 56 s each on 16 vCPUs (AMD EPYC).", "Of these, the runs added for the analysis of the shells (methods run: r²SCAN) used 15 vCPU-minutes.", "Of these, the runs added for the analysis of the Fermi level (methods run: r²SCAN) used 12 vCPU-minutes.", "A calculation may also rest on runs that weren't added for it."]}}